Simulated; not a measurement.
{"series": "Water molecules in amorphous In–Ga–Zn oxide (In:Ga:Zn = 1:1:2)", "what_changes": "the site", "about": "These values are gathered from the members' own records, and the series may have further members that aren't given here. A pair of members is compared in the methods that have both. The methods disagree on it if two put it in opposite orders, each by more than any stated margin, and it's otherwise too close to tell if one is within that margin. Signs are counted likewise. A percentage is null where the mean size is within the margin. Agreement between methods doesn't show that they're right.", "quantities": [{"quantity": "the formation energy at charge 0, as two hydroxyls, in eV", "methods_and_checks": ["Plane-wave PAW DFT in our DFT code, in periodic amorphous cells of about 72 metal atoms that a learned potential quenched and r²SCAN relaxed. r²SCAN found the structures, and the hybrids are single points there. DD-PBE0 has 1/ε∞ of exact exchange, and HISS is a double range-separated hybrid. Each site is an O that was chosen beside its cell's widest void. \"HSE06, relaxed\" is no single point, but has each structure converged again in HSE06. At each charge DFT relaxed starting structures about the site. Where a first round of those gave a form of the wanted sort, with an even number of electrons, a learned potential proposed more. The lowest form of that sort was taken, which needn't be the lowest in the cell. Where hops were searched, it then settled, step by step, into any lower minimum that it reaches with its charge kept, either over less than 0.2 eV or, if that minimum is no hop away, by a way no higher than its lowest hop. The film wasn't annealed about it. Only the neutral molecule was searched, whole or split into two hydroxyls. For those, each H in turn was also tried on every O within 6 Å of the chosen one, so they needn't be neighbours. The first starts lay within about 3.5 Å of the chosen O, and were followed wherever they relaxed to. No dispersion correction was added, which would lower a molecule's energy in the film. Its turning and rattling are treated as harmonic vibrations, which is crude in a wide void. A formation energy counts from the free molecule at rest. A site that has no such form, as one that traps nothing, has no value. At 30 sites of ten such defects in three compositions, r²SCAN's search was repeated with up to twice the starts and other random shakes. Of their 55 forms, 51 kept their energy within 0.05 eV. The other four differed by 0.3 to 0.5 eV (20 to 35% of r²SCAN's mean gap), two each way, so a search can miss a lower form. In cells four times as large, relaxed again in r²SCAN at the lower cutoff and with no new search, 55 formation energies moved by 0.13 eV, and 39 levels by 0.12 (root mean squares; both about 9% of that gap). Those of charged added O, of two holes and of two trapped electrons moved by up to 0.5. At the same structures, 16 r²SCAN levels differed in VASP by 0.04 eV, and 47 formation energies by 0.08 (root mean squares; 3 and 6% of that gap). No energy or level of this defect in an amorphous film was compared with a measurement, so those and their trends with composition are unchecked. In crystals, the enthalpies of making Zn(OH)₂, GaOOH and In(OH)₃ from their metals' oxides and water vapour were compared with measured ones, at 298 K and with r²SCAN's harmonic modes. HSE06's were 20% off (0.14 eV for each H₂O; a root mean square), within our bar of 0.2 eV, DD-PBE0's 19%, HISS's 18% and r²SCAN's 6%. HSE06's changes between metals were off by 97% of the measured changes (0.2 eV), which misses our bar of 50%, mostly as it binds GaOOH's water too weakly. The other hybrids' were about as far off, and r²SCAN's by 25%."], "members": [{"member": "cell 1, site 152", "r²SCAN": -1.02, "HSE06": -0.77, "DD-PBE0": -0.81, "HISS": -0.92, "HSE06, relaxed": -0.76}, {"member": "cell 2, site 116", "r²SCAN": -1.37, "HSE06": -1.0, "DD-PBE0": -1.03, "HISS": -1.07, "HSE06, relaxed": -1.0}, {"member": "cell 3, site 75", "r²SCAN": -0.79, "HSE06": -0.47, "DD-PBE0": -0.52, "HISS": -0.61, "HSE06, relaxed": -0.44}, {"member": "cell 4, site 75", "note": "Its defect led to a lower form of the cell.", "r²SCAN": -1.75, "HSE06": -1.47, "DD-PBE0": -1.52, "HISS": -1.58, "HSE06, relaxed": -1.47}, {"member": "cell 5, site 123", "r²SCAN": -1.37, "HSE06": -1.07, "DD-PBE0": -1.09, "HISS": -1.2, "HSE06, relaxed": -1.07}, {"member": "cell 6, site 84", "r²SCAN": -1.7, "HSE06": -1.45, "DD-PBE0": -1.48, "HISS": -1.62, "HSE06, relaxed": -1.46}, {"member": "cell 7, site 97", "r²SCAN": -1.7, "HSE06": -1.42, "DD-PBE0": -1.46, "HISS": -1.6, "HSE06, relaxed": -1.42}, {"member": "cell 8, site 100", "r²SCAN": -1.18, "HSE06": -0.92, "DD-PBE0": -0.99, "HISS": -1.2, "HSE06, relaxed": -0.91}], "agreement": {"margin": 0.05, "all methods": {"on_each_member's_sign": {"agree": 8, "disagree": 0}, "on_each_pair's_order": {"agree": 22, "disagree": 1, "too_close_to_tell": 5}}, "HSE06 against r²SCAN": {"on_each_member's_sign": {"agree": 8, "disagree": 0}, "on_each_pair's_order": {"agree": 24, "disagree": 0, "too_close_to_tell": 4}, "mean_difference": 0.289, "mean_absolute_difference_as_percent_of_the_mean_size": 21.2, "mean_absolute_difference_in_changes_between_members_as_percent_of_their_mean_size": 11.2}, "DD-PBE0 against r²SCAN": {"on_each_member's_sign": {"agree": 8, "disagree": 0}, "on_each_pair's_order": {"agree": 23, "disagree": 0, "too_close_to_tell": 5}, "mean_difference": 0.247, "mean_absolute_difference_as_percent_of_the_mean_size": 18.2, "mean_absolute_difference_in_changes_between_members_as_percent_of_their_mean_size": 13.4}, "HISS against r²SCAN": {"on_each_member's_sign": {"agree": 8, "disagree": 0}, "on_each_pair's_order": {"agree": 22, "disagree": 1, "too_close_to_tell": 5}, "mean_difference": 0.135, "mean_absolute_difference_as_percent_of_the_mean_size": 10.3, "mean_absolute_difference_in_changes_between_members_as_percent_of_their_mean_size": 25.9}, "HSE06, relaxed against r²SCAN": {"on_each_member's_sign": {"agree": 8, "disagree": 0}, "on_each_pair's_order": {"agree": 24, "disagree": 0, "too_close_to_tell": 4}, "mean_difference": 0.294, "mean_absolute_difference_as_percent_of_the_mean_size": 21.6, "mean_absolute_difference_in_changes_between_members_as_percent_of_their_mean_size": 12.4}}}, {"quantity": "the formation energy at charge 0, as a whole molecule, in eV", "methods_and_checks": ["Plane-wave PAW DFT in our DFT code, in periodic amorphous cells of about 72 metal atoms that a learned potential quenched and r²SCAN relaxed. r²SCAN found the structures, and the hybrids are single points there. DD-PBE0 has 1/ε∞ of exact exchange, and HISS is a double range-separated hybrid. Each site is an O that was chosen beside its cell's widest void. \"HSE06, relaxed\" is no single point, but has each structure converged again in HSE06. At each charge DFT relaxed starting structures about the site. Where a first round of those gave a form of the wanted sort, with an even number of electrons, a learned potential proposed more. The lowest form of that sort was taken, which needn't be the lowest in the cell. Where hops were searched, it then settled, step by step, into any lower minimum that it reaches with its charge kept, either over less than 0.2 eV or, if that minimum is no hop away, by a way no higher than its lowest hop. The film wasn't annealed about it. Only the neutral molecule was searched, whole or split into two hydroxyls. For those, each H in turn was also tried on every O within 6 Å of the chosen one, so they needn't be neighbours. The first starts lay within about 3.5 Å of the chosen O, and were followed wherever they relaxed to. No dispersion correction was added, which would lower a molecule's energy in the film. Its turning and rattling are treated as harmonic vibrations, which is crude in a wide void. A formation energy counts from the free molecule at rest. A site that has no such form, as one that traps nothing, has no value. At 30 sites of ten such defects in three compositions, r²SCAN's search was repeated with up to twice the starts and other random shakes. Of their 55 forms, 51 kept their energy within 0.05 eV. The other four differed by 0.3 to 0.5 eV (20 to 35% of r²SCAN's mean gap), two each way, so a search can miss a lower form. In cells four times as large, relaxed again in r²SCAN at the lower cutoff and with no new search, 55 formation energies moved by 0.13 eV, and 39 levels by 0.12 (root mean squares; both about 9% of that gap). Those of charged added O, of two holes and of two trapped electrons moved by up to 0.5. At the same structures, 16 r²SCAN levels differed in VASP by 0.04 eV, and 47 formation energies by 0.08 (root mean squares; 3 and 6% of that gap). No energy or level of this defect in an amorphous film was compared with a measurement, so those and their trends with composition are unchecked. In crystals, the enthalpies of making Zn(OH)₂, GaOOH and In(OH)₃ from their metals' oxides and water vapour were compared with measured ones, at 298 K and with r²SCAN's harmonic modes. HSE06's were 20% off (0.14 eV for each H₂O; a root mean square), within our bar of 0.2 eV, DD-PBE0's 19%, HISS's 18% and r²SCAN's 6%. HSE06's changes between metals were off by 97% of the measured changes (0.2 eV), which misses our bar of 50%, mostly as it binds GaOOH's water too weakly. The other hybrids' were about as far off, and r²SCAN's by 25%."], "members": [{"member": "cell 1, site 152", "r²SCAN": -0.77, "HSE06": -0.44, "DD-PBE0": -0.46, "HISS": -0.43, "HSE06, relaxed": -0.44}, {"member": "cell 2, site 116", "r²SCAN": -0.83, "HSE06": -0.52, "DD-PBE0": -0.55, "HISS": -0.6, "HSE06, relaxed": -0.53}, {"member": "cell 3, site 75", "r²SCAN": -0.3, "HSE06": -0.07, "DD-PBE0": -0.13, "HISS": -0.32, "HSE06, relaxed": -0.05}, {"member": "cell 4, site 75", "note": "Its defect led to a lower form of the cell.", "r²SCAN": -1.07, "HSE06": -0.85, "DD-PBE0": -0.9, "HISS": -1.05, "HSE06, relaxed": -0.85}, {"member": "cell 5, site 123", "r²SCAN": -1.12, "HSE06": -0.8, "DD-PBE0": -0.82, "HISS": -0.9, "HSE06, relaxed": -0.8}, {"member": "cell 6, site 84", "r²SCAN": -0.81, "HSE06": -0.48, "DD-PBE0": -0.49, "HISS": -0.53, "HSE06, relaxed": -0.49}, {"member": "cell 7, site 97", "r²SCAN": -0.79, "HSE06": -0.48, "DD-PBE0": -0.51, "HISS": -0.61, "HSE06, relaxed": -0.48}, {"member": "cell 8, site 100", "r²SCAN": -0.3, "HSE06": 0.03, "DD-PBE0": -0.02, "HISS": -0.13, "HSE06, relaxed": 0.03}], "agreement": {"margin": 0.05, "all methods": {"on_each_member's_sign": {"agree": 6, "disagree": 0, "too_close_to_tell": 2}, "on_each_pair's_order": {"agree": 21, "disagree": 0, "too_close_to_tell": 7}}, "HSE06 against r²SCAN": {"on_each_member's_sign": {"agree": 7, "disagree": 0, "too_close_to_tell": 1}, "on_each_pair's_order": {"agree": 21, "disagree": 0, "too_close_to_tell": 7}, "mean_difference": 0.298, "mean_absolute_difference_as_percent_of_the_mean_size": 39.7, "mean_absolute_difference_in_changes_between_members_as_percent_of_their_mean_size": 13.7}, "DD-PBE0 against r²SCAN": {"on_each_member's_sign": {"agree": 7, "disagree": 0, "too_close_to_tell": 1}, "on_each_pair's_order": {"agree": 21, "disagree": 0, "too_close_to_tell": 7}, "mean_difference": 0.264, "mean_absolute_difference_as_percent_of_the_mean_size": 35.2, "mean_absolute_difference_in_changes_between_members_as_percent_of_their_mean_size": 18.5}, "HISS against r²SCAN": {"on_each_member's_sign": {"agree": 8, "disagree": 0}, "on_each_pair's_order": {"agree": 21, "disagree": 0, "too_close_to_tell": 7}, "mean_difference": 0.178, "mean_absolute_difference_as_percent_of_the_mean_size": 24.4, "mean_absolute_difference_in_changes_between_members_as_percent_of_their_mean_size": 41.3}, "HSE06, relaxed against r²SCAN": {"on_each_member's_sign": {"agree": 6, "disagree": 0, "too_close_to_tell": 2}, "on_each_pair's_order": {"agree": 21, "disagree": 0, "too_close_to_tell": 7}, "mean_difference": 0.298, "mean_absolute_difference_as_percent_of_the_mean_size": 39.7, "mean_absolute_difference_in_changes_between_members_as_percent_of_their_mean_size": 12.7}}}, {"quantity": "the energy of the lowest two hydroxyls over the lowest whole molecule's, in eV", "methods_and_checks": ["Plane-wave PAW DFT in our DFT code, in periodic amorphous cells of about 72 metal atoms that a learned potential quenched and r²SCAN relaxed. r²SCAN found the structures, and the hybrids are single points there. DD-PBE0 has 1/ε∞ of exact exchange, and HISS is a double range-separated hybrid. Each site is an O that was chosen beside its cell's widest void. \"HSE06, relaxed\" is no single point, but has each structure converged again in HSE06. At each charge DFT relaxed starting structures about the site. Where a first round of those gave a form of the wanted sort, with an even number of electrons, a learned potential proposed more. The lowest form of that sort was taken, which needn't be the lowest in the cell. Where hops were searched, it then settled, step by step, into any lower minimum that it reaches with its charge kept, either over less than 0.2 eV or, if that minimum is no hop away, by a way no higher than its lowest hop. The film wasn't annealed about it. Only the neutral molecule was searched, whole or split into two hydroxyls. For those, each H in turn was also tried on every O within 6 Å of the chosen one, so they needn't be neighbours. The first starts lay within about 3.5 Å of the chosen O, and were followed wherever they relaxed to. No dispersion correction was added, which would lower a molecule's energy in the film. Its turning and rattling are treated as harmonic vibrations, which is crude in a wide void. A formation energy counts from the free molecule at rest. A site that has no such form, as one that traps nothing, has no value. At 30 sites of ten such defects in three compositions, r²SCAN's search was repeated with up to twice the starts and other random shakes. Of their 55 forms, 51 kept their energy within 0.05 eV. The other four differed by 0.3 to 0.5 eV (20 to 35% of r²SCAN's mean gap), two each way, so a search can miss a lower form. In cells four times as large, relaxed again in r²SCAN at the lower cutoff and with no new search, 55 formation energies moved by 0.13 eV, and 39 levels by 0.12 (root mean squares; both about 9% of that gap). Those of charged added O, of two holes and of two trapped electrons moved by up to 0.5. At the same structures, 16 r²SCAN levels differed in VASP by 0.04 eV, and 47 formation energies by 0.08 (root mean squares; 3 and 6% of that gap). No energy or level of this defect in an amorphous film was compared with a measurement, so those and their trends with composition are unchecked. In crystals, the enthalpies of making Zn(OH)₂, GaOOH and In(OH)₃ from their metals' oxides and water vapour were compared with measured ones, at 298 K and with r²SCAN's harmonic modes. HSE06's were 20% off (0.14 eV for each H₂O; a root mean square), within our bar of 0.2 eV, DD-PBE0's 19%, HISS's 18% and r²SCAN's 6%. HSE06's changes between metals were off by 97% of the measured changes (0.2 eV), which misses our bar of 50%, mostly as it binds GaOOH's water too weakly. The other hybrids' were about as far off, and r²SCAN's by 25%."], "members": [{"member": "cell 1, site 152", "r²SCAN": -0.24, "HSE06": -0.33, "DD-PBE0": -0.36, "HISS": -0.49, "HSE06, relaxed": -0.33}, {"member": "cell 2, site 116", "r²SCAN": -0.53, "HSE06": -0.48, "DD-PBE0": -0.49, "HISS": -0.47, "HSE06, relaxed": -0.47}, {"member": "cell 3, site 75", "r²SCAN": -0.49, "HSE06": -0.4, "DD-PBE0": -0.39, "HISS": -0.3, "HSE06, relaxed": -0.39}, {"member": "cell 4, site 75", "note": "Its defect led to a lower form of the cell.", "r²SCAN": -0.68, "HSE06": -0.62, "DD-PBE0": -0.62, "HISS": -0.54, "HSE06, relaxed": -0.63}, {"member": "cell 5, site 123", "r²SCAN": -0.25, "HSE06": -0.27, "DD-PBE0": -0.27, "HISS": -0.3, "HSE06, relaxed": -0.27}, {"member": "cell 6, site 84", "r²SCAN": -0.89, "HSE06": -0.97, "DD-PBE0": -0.99, "HISS": -1.09, "HSE06, relaxed": -0.97}, {"member": "cell 7, site 97", "r²SCAN": -0.91, "HSE06": -0.94, "DD-PBE0": -0.94, "HISS": -0.99, "HSE06, relaxed": -0.94}, {"member": "cell 8, site 100", "r²SCAN": -0.88, "HSE06": -0.95, "DD-PBE0": -0.98, "HISS": -1.07, "HSE06, relaxed": -0.94}], "agreement": {"margin": 0.05, "all methods": {"on_each_member's_sign": {"agree": 8, "disagree": 0}, "on_each_pair's_order": {"agree": 19, "disagree": 1, "too_close_to_tell": 8}}, "HSE06 against r²SCAN": {"on_each_member's_sign": {"agree": 8, "disagree": 0}, "on_each_pair's_order": {"agree": 23, "disagree": 0, "too_close_to_tell": 5}, "mean_difference": -0.0112, "mean_absolute_difference_as_percent_of_the_mean_size": 10.1, "mean_absolute_difference_in_changes_between_members_as_percent_of_their_mean_size": 25.3}, "DD-PBE0 against r²SCAN": {"on_each_member's_sign": {"agree": 8, "disagree": 0}, "on_each_pair's_order": {"agree": 22, "disagree": 0, "too_close_to_tell": 6}, "mean_difference": -0.0212, "mean_absolute_difference_as_percent_of_the_mean_size": 11.7, "mean_absolute_difference_in_changes_between_members_as_percent_of_their_mean_size": 30.1}, "HISS against r²SCAN": {"on_each_member's_sign": {"agree": 8, "disagree": 0}, "on_each_pair's_order": {"agree": 19, "disagree": 1, "too_close_to_tell": 8}, "mean_difference": -0.0475, "mean_absolute_difference_as_percent_of_the_mean_size": 23.8, "mean_absolute_difference_in_changes_between_members_as_percent_of_their_mean_size": 60.4}, "HSE06, relaxed against r²SCAN": {"on_each_member's_sign": {"agree": 8, "disagree": 0}, "on_each_pair's_order": {"agree": 23, "disagree": 0, "too_close_to_tell": 5}, "mean_difference": -0.00875, "mean_absolute_difference_as_percent_of_the_mean_size": 10.1, "mean_absolute_difference_in_changes_between_members_as_percent_of_their_mean_size": 25.7}}}]}